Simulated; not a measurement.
{"formula": "MnBAsO", "space_group": "Pmc2_1", "property": "relaxed structure and formation energy", "method": {"name": "r²SCAN", "program": "dft", "known_error": "On magnetic metals in our tests, it missed measured formation enthalpies by 0.08 eV per atom and volumes by 2% on average. Its competing phases and elements may have used any of our builds. Put on one zero, their energies agreed within 0.13 meV per atom in nine of ten, but about one magnetic run in fifty ended in another state."}, "notes": ["A learned potential took the relaxation's first steps, and DFT finished it. No distortion of lower symmetry was looked for, except any that an order of spins or orbitals brings, so the crystal may be unstable against one.", "The hull is built from a list of measured and predicted phases of these elements, in the same method. Most of those were relaxed by a learned potential and then loosely by DFT, which in a few left the potential's cell as it was.", "In our tests the cohesive energies of 22 transition metals missed by 0.4 eV per atom on average, and a compound carries its elements' errors in proportion.", "Our list of phases has no other structure of this formula, so none was compared.", "r²SCAN can give a metal moments that are too large, or that the real one lacks, and can choose the wrong order."], "caution": "Some of these results are doubtful; see the notes after them.", "values": {"formation_energy_eV_per_atom": -0.872, "energy_above_hull_meV_per_atom": 428, "cohesive_energy_eV_per_atom": 4.66, "band_gap_eV": 0.0, "states_at_fermi_level_per_eV_per_atom": 0.13, "unenhanced_sommerfeld_coefficient_mJ_per_K2_per_mol_of_atoms": 0.3, "density_g_per_cm3": 4.4, "volume_Å3_per_atom": 14.78, "magnetic_order": "antiferromagnetic", "kind_of_order_is_decided_in_this_method": true, "net_moment_μB_per_formula_unit": 0.0, "dimensions_of_bonding": 3, "is_polar": true, "nearest_neighbours_Å": {"B–O": 1.39, "B–As": 2.23, "Mn–As": 2.46}, "neighbours": {"Mn": "3 As (1 at 2.46, 1 at 2.48 and 1 at 2.57 Å) and 2 Mn at 2.73 Å [MnAs₃, flat, with angles of 114, 115 and 131°]", "B": "2 O at 1.39 and 1.41 Å (119° apart) and 2 As at 2.23 Å", "As": "2 B at 2.23 Å (102° apart) and 3 Mn (1 at 2.46, 1 at 2.48 and 1 at 2.57 Å)", "O": "2 B at 1.39 and 1.41 Å (137° apart)"}, "lowest_mixture_of_other_formulas": [{"formula": "MnAs", "space_group": "P6_3/mmc", "share_of_atoms": 0.476, "formation_energy_eV_per_atom": -0.446, "structure_is_from": "the Materials Project"}, {"formula": "B2O3", "space_group": "P3_121", "share_of_atoms": 0.417, "formation_energy_eV_per_atom": -2.544, "structure_is_from": "the Materials Project"}, {"formula": "B6As", "space_group": "R-3m", "share_of_atoms": 0.083, "formation_energy_eV_per_atom": -0.21, "structure_is_from": "the Materials Project"}, {"formula": "MnB", "space_group": "Pnma", "share_of_atoms": 0.024, "formation_energy_eV_per_atom": -0.468, "structure_is_from": "the Materials Project"}], "energy_above_that_mixture_meV_per_atom": 428}, "structure": {"cell": {"a": 3.462, "b": 7.593, "c": 4.497}, "sites": [["Mn", "2a", 0, 0.1019, 0], ["B", "2b", 0.5, 0.4133, 0.4119], ["As", "2a", 0, 0.2368, 0.5023], ["O", "2b", 0.5, 0.4422, 0.1019]], "relaxed_in": "r²SCAN", "before_relaxation": {"source": "a calculated one from the Open Quantum Materials Database", "space_group": "Pmc2_1", "cell": {"a": 3.46, "b": 6.628, "c": 4.971}, "sites": [["Mn", "2a", 0, 0.1954, 0], ["B", "2b", 0.5, 0.3995, 0.4088], ["As", "2a", 0, 0.2218, 0.5018], ["O", "2b", 0.5, 0.4173, 0.0818]]}}, "notes_on_the_results": {"notes": ["The states at the Fermi level are averaged over about 0.1 eV. Its bands overlap so little that this average may be what gives it most of them, so they and the Sommerfeld coefficient are only rough.", "The crystal's relaxation moved far from the starting structure.", "Through its 3 As, Mn shares edges with 2 Mn, and corners with 2 Mn (Mn–As–Mn 131°) and 6 B. Through its 2 As and 2 O, B shares corners with 6 Mn and 4 B (B–O/As–B 102 to 137°).", "The formation energy is relative to antiferromagnetic δ-Mn (lower in r²SCAN than its usual form), α-rhombohedral B, black As (not its usual form) and O₂ molecules.", "It has no gap, as the valence and conduction bands overlap, by at least 0.16 eV.", "Its bands, in r²SCAN, touch or overlap only slightly, and that functional can close a real gap."]}, "run_times": {"relaxation_and_ground_state": ["The learned potential PET-OMat, first guess at the structure, which DFT may not use (8 atoms): 10 s on 4 vCPUs (Intel Xeon).", "r²SCAN single point, 16 runs (spin-polarised): from 10 s (8 atoms, 90 k-points) to 24 s (8 atoms, 378 k-points, light settings) on 4 vCPUs (AMD EPYC), summing to 5.0 min.", "r²SCAN single point, 21 runs (spin-polarised): from 7 s (16 atoms, 144 k-points, light settings) to 33 s (16 atoms, 384 k-points) on 16 vCPUs (AMD EPYC), summing to 3.9 min.", "r²SCAN relaxation, 7 runs (spin-polarised): from 15 s (16 atoms, 168 k-points, 2 steps) to 72 s (16 atoms, 384 k-points, 6 steps) on 16 vCPUs (AMD EPYC), summing to 3.3 min.", "r²SCAN single point with band energies, 3 runs (16 atoms, 384 k-points, spin-polarised): from 20 s (bands at 10 k-points) to 62 s (bands at 177 k-points) on 16 vCPUs (AMD EPYC), summing to 1.8 min.", "Together these used 2.7 vCPU-hours."]}}